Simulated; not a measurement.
{"material": "Al0.67Sc0.33N with Mg on 8.33% of the cation sites and Si on 8.33% of the cation sites, stress-free", "series": ["Wurtzites with 4 Mg on cation sites and 4 Si on cation sites, in a cell of 48 formula units, stress-free: the host changes", "Al0.67Sc0.33N with 4 Mg on cation sites and 4 X on cation sites, in a cell of 48 formula units, stress-free: the element X changes", "Al0.67Sc0.33N with n Mg on cation sites and n Si on cation sites, in a cell of 48 formula units, stress-free: the number n changes", "Al0.67Sc0.33N with 4 X on cation sites and 4 Si on cation sites, in a cell of 48 formula units, stress-free: the element X changes"], "method": "Plane-wave PAW DFT in our DFT code, with static nuclei, in a neutral periodic cell of 48 formula units, Al24Sc16Si4Mg4N48. Structures were searched with the learned potential PET-MAD, which also proposed the steps, and relaxed on r²SCAN+rVV10's forces at the k-point (¼, ¼, ¼). Values in r²SCAN, PBEsol and LDA are each relaxed again in that functional, on its own lattice, and HSE06's are single points on the r²SCAN+rVV10 structures. Energies, gaps and charges are taken on four k-points that include Γ, after a search for lower electronic states, which also tries spin in the main method, and in the others if the gap is narrow. A gap is between the last filled and the first empty level there, a defect's included. The smooth cutoff is centred at 570 eV, or 510 eV in HSE06. The cell's size and c/a are free, and it keeps its hexagonal shape. The cations are in one fixed quasi-random arrangement. Coordinations are Hoppe's effective ones, with their weighted bond lengths. The dopants' and vacancies' sites aren't searched again in the reversed state, so it can differ in energy. Uniform reversal is a climbing elastic band on which the columns of atoms along c are held in step. The atoms are otherwise free. A barrier is its top over the starting state. That top wasn't tested for a second unstable direction, so a lower way may lie beside it. The polarisation is half the charge that a reversal moves along c, by Berry phases. Those phases, and the images' and the reversed state's energies, are at (¼, ¼, ¼). The steepest slope is the field along c at which the band's own path would run downhill throughout. Nothing is relaxed in a field, so it only estimates the intrinsic coercive field. Real films switch by nuclei and moving walls, at lower fields. The free path holds no atoms, and its barrier depends on the cell's size. It was searched with PET-MAD, on which its way between the saddles rests. The other methods have only the saddle that is highest in the main one.", "known_errors": ["The checks against measurements give mean differences, for r²SCAN+rVV10 unless another method is named. Our marks were set beforehand. A value's is in brackets, and changes between compositions or stresses have to be within 50% of their size, with 80% going the right way.", "The polarisation, against the remanent one of AlScN, AlBN, AlYN, AlGdN, GaScN and ZnMgO films: 7% off on 15 values (mark 10%); the changes are 37% off; 6 of 6 go the right way. This met our marks.", "The steepest slope of a uniform reversal's energy against its polarisation, in stress-free cells, against alloy films' coercive fields: 4.0 times as large on 9 values (mark 50%). This missed our marks. In clamped AlScN it's 6 times. Films switch by nuclei and moving walls.", "That slope's relative changes, against those of coercive fields: the changes are 39% off; 12 of 14 go the right way. This met our marks.", "Barriers have no measured values. Other dopants weren't checked, nor the effects of vacancies.", "VASP's r²SCAN+rVV10 differs by 1% on 6 barriers (of 228 meV per formula unit on average).", "In undoped crystals, on 24 barriers (of 409 meV per formula unit on average), the differences from the RPA are 3% for r²SCAN+rVV10, 4% for r²SCAN, 8% for PBEsol, 4% for LDA and 2% for HSE06.", "The free path is searched twice, the second time harder, and the lower sound one is kept. ", "Our DFT code warns that the Berry phases' mesh is coarse, but 2×2×4 k-points changed 7 polarisations by 0.2% at most.", "Another quasi-random arrangement of the dopants changed 12 uniform barriers by 4% on average, and 19 meV per formula unit at most."], "starting_state": {"r²SCAN+rVV10": {"a_A": 3.27, "c_A": 4.997, "c_over_a": 1.528, "mean_u": 0.3953, "least_and_most_buckling_of_a_column_A": [0.34, 0.65], "volume_per_cation_site_A3": 23.13, "by_element": {"Al": {"coordination": 3.9, "bond_A": 1.903, "bader_charge_e": 2.49}, "Sc": {"coordination": 3.9, "bond_A": 2.072, "bader_charge_e": 1.88}, "Si": {"coordination": 3.9, "bond_A": 1.785, "bader_charge_e": 3.12}, "Mg": {"coordination": 4.0, "bond_A": 2.062, "bader_charge_e": 1.7}, "N": {"coordination": 3.6, "bond_A": 1.934, "bader_charge_e": -2.27}}}, "gap_eV": {"r²SCAN+rVV10": 2.95, "HSE06": 3.86}}, "uniform_reversal": {"by the layered hexagonal structure": {"motion": "Each buckled layer flattens, and buckles the other way.", "barrier_meV_per_formula_unit": {"r²SCAN+rVV10": 92.4, "r²SCAN": 102.1, "PBEsol": 61.9, "LDA": 53.9, "HSE06": 91.7}, "polarisation_uC_per_cm2": {"r²SCAN+rVV10": 110.1, "r²SCAN": 111.1, "PBEsol": 108.1, "LDA": 107.8}, "steepest_slope_as_a_field_there_and_back_MV_per_cm": {"r²SCAN+rVV10": [11.4, 12.5], "r²SCAN": [12.6, 13.7], "PBEsol": [8.3, 9.1], "LDA": [7.5, 8.3]}, "reversed_state's_energy_meV_per_formula_unit": {"r²SCAN+rVV10": 4.9, "r²SCAN": 4.7, "PBEsol": 4.7, "LDA": 5.0}, "r²SCAN+rVV10": {"anions'_mean_travel_against_the_cations_A": 1.045, "effective_charge_of_an_anion_over_that_travel_e": -3.04, "images": {"charge_switched_uC_per_cm2": [0.0, 7.7, 18.9, 35.0, 57.8, 88.4, 114.5, 140.5, 168.5, 189.0, 203.3, 213.1, 220.2], "energy_meV_per_formula_unit": [0.0, 5.9, 23.1, 48.8, 75.4, 86.0, 87.4, 91.9, 78.8, 52.0, 27.1, 10.6, 4.9], "largest_force_left_eV_per_A": 0.05}}, "top": {"r²SCAN+rVV10": {"a_A": 3.418, "c_A": 4.36, "c_over_a": 1.276, "mean_u": 0.5259, "least_and_most_buckling_of_a_column_A": [-0.15, -0.06], "volume_per_cation_site_A3": 22.06, "by_element": {"Al": {"coordination": 4.2, "bond_A": 1.952, "bader_charge_e": 2.51}, "Sc": {"coordination": 4.7, "bond_A": 2.107, "bader_charge_e": 1.88}, "Si": {"coordination": 4.0, "bond_A": 1.827, "bader_charge_e": 3.09}, "Mg": {"coordination": 4.5, "bond_A": 2.093, "bader_charge_e": 1.7}, "N": {"coordination": 4.1, "bond_A": 1.985, "bader_charge_e": -2.28}}}, "gap_eV": {"r²SCAN+rVV10": 1.96, "HSE06": 2.79}}}}, "lowest_free_path_found": {"search": "PET-MAD relaxed 10 paths, towards 1 reversed state. The one that was kept, by its r²SCAN+rVV10 top, began as the route by the layered hexagonal structure, taken by single columns. It has 18 high summits in PET-MAD, of which r²SCAN+rVV10 refined 1.", "barrier_meV_per_formula_unit": {"r²SCAN+rVV10": 59.0, "r²SCAN": 55.9, "PBEsol": 57.2, "HSE06": 54.9}, "r²SCAN+rVV10": {"barrier_eV_per_cell": 2.83, "barrier_over_the_lowest_uniform_one": 0.64, "columns_at_the_top": {"under a fifth of the way": 18, "on their way": 1, "over four fifths of the way": 5}}, "top": {"r²SCAN+rVV10": {"a_A": 3.274, "c_A": 5.061, "c_over_a": 1.546, "mean_u": 0.4494, "least_and_most_buckling_of_a_column_A": [-0.7, 0.67], "volume_per_cation_site_A3": 23.49, "by_element": {"Al": {"coordination": 3.9, "bond_A": 1.894, "bader_charge_e": 2.49}, "Sc": {"coordination": 4.0, "bond_A": 2.083, "bader_charge_e": 1.89}, "Si": {"coordination": 3.9, "bond_A": 1.791, "bader_charge_e": 3.12}, "Mg": {"coordination": 3.9, "bond_A": 2.064, "bader_charge_e": 1.7}, "N": {"coordination": 3.6, "bond_A": 1.932, "bader_charge_e": -2.27}}}, "gap_eV": {"r²SCAN+rVV10": 2.93, "HSE06": 3.84}}}, "changes": {"from": "AlN with Sc on 33.3% of the cation sites, stress-free", "the barrier to uniform reversal by the layered hexagonal structure, in meV per formula unit": {"r²SCAN+rVV10": 10.6, "r²SCAN": 10.9, "PBEsol": 9.2, "LDA": 7.9, "HSE06": 11.4, "methods_agree_on_the_sign": "yes"}, "the barrier on the lowest free path found, in meV per formula unit": {"r²SCAN+rVV10": -1.0, "r²SCAN": -2.2, "PBEsol": 0.3, "HSE06": -2.0, "methods_agree_on_the_sign": "no"}, "the polarisation that reverses by the layered hexagonal structure, in μC/cm²": {"r²SCAN+rVV10": -0.4, "r²SCAN": -0.2, "PBEsol": -0.3, "LDA": -0.8, "methods_agree_on_the_sign": "too close to tell"}}, "r²SCAN+rVV10_structure_at_the_top_by_the_layered_hexagonal_structure": {"cell_A": [[10.255, 0.0, 0.0], [0.0, 11.842, 0.0], [0.0, 0.0, 8.721]], "fractional_positions": {"Al": "0.9988 0.0086 0.9629; 0.1606 0.2489 0.9771; 0.9952 0.1601 0.2108; 0.0009 0.0089 0.4683; 0.9972 0.1714 0.7222; 0.1616 0.9260 0.2186; 0.9919 0.4959 0.4623; 0.9955 0.6721 0.7169; 0.1607 0.9257 0.7129; 0.3310 0.1660 0.2137; 0.4992 0.4151 0.2114; 0.5028 0.2553 0.4628; 0.3278 0.4939 0.9664; 0.5072 0.7431 0.9607; 0.5053 0.9170 0.2179; 0.5052 0.7482 0.4725; 0.5099 0.9134 0.7154; 0.8343 0.2461 0.9642; 0.6699 0.1612 0.2325; 0.8343 0.2471 0.4708; 0.6681 0.1650 0.7021; 0.8374 0.9233 0.2326; 0.6672 0.4972 0.4668; 0.8349 0.9246 0.6976", "Sc": "0.1639 0.4101 0.2233; 0.9972 0.4944 0.9693; 0.1636 0.7579 0.9687; 0.1596 0.7546 0.4665; 0.3338 0.9962 0.9690; 0.5059 0.2492 0.9801; 0.3376 0.0008 0.4694; 0.3285 0.1732 0.7237; 0.5075 0.4175 0.7284; 0.3393 0.6689 0.2180; 0.3327 0.4918 0.4712; 0.3330 0.6672 0.7200; 0.6727 0.0003 0.9707; 0.8261 0.4056 0.2204; 0.8316 0.7599 0.9703; 0.6699 0.6686 0.2268", "Si": "0.1588 0.2445 0.4568; 0.1525 0.4059 0.7099; 0.8371 0.4125 0.7102; 0.6794 0.6683 0.7063", "Mg": "0.9976 0.6704 0.2117; 0.6673 0.9988 0.4674; 0.6693 0.5015 0.9713; 0.8388 0.7536 0.4649", "N": "0.0015 0.0059 0.2328; 0.1598 0.2330 0.2358; 0.0095 0.1736 0.4875; 0.1483 0.3944 0.4845; 0.9993 0.0101 0.7280; 0.1502 0.2606 0.7314; 0.9983 0.1713 0.9751; 0.1717 0.4071 0.9780; 0.9948 0.4984 0.2353; 0.1693 0.7653 0.2268; 0.0022 0.6486 0.5027; 0.1573 0.9307 0.4812; 0.9981 0.4759 0.7218; 0.1591 0.7635 0.7265; 0.9990 0.6640 0.9559; 0.1535 0.9307 0.9813; 0.3385 0.0033 0.2286; 0.4973 0.2484 0.2363; 0.3190 0.1882 0.4766; 0.5098 0.4132 0.4862; 0.3348 0.9954 0.7279; 0.5115 0.2449 0.7288; 0.3203 0.1734 0.9858; 0.4906 0.4219 0.9781; 0.3392 0.4903 0.2307; 0.5034 0.7615 0.2375; 0.3425 0.6665 0.4810; 0.5011 0.9041 0.4914; 0.3007 0.4831 0.7287; 0.5249 0.7415 0.7262; 0.3431 0.6576 0.9721; 0.5013 0.9001 0.9733; 0.6639 0.0003 0.2296; 0.8370 0.2326 0.2422; 0.6651 0.1775 0.4757; 0.8323 0.4114 0.4917; 0.6702 0.0039 0.7255; 0.8317 0.2565 0.7197; 0.6809 0.1719 0.9896; 0.8306 0.4012 0.9694; 0.6553 0.4908 0.2418; 0.8342 0.7647 0.2278; 0.6616 0.6579 0.4913; 0.8479 0.9286 0.4786; 0.6972 0.5085 0.7213; 0.8242 0.7529 0.7217; 0.6630 0.6686 0.9719; 0.8483 0.9303 0.9832"}}, "run_times": ["one route's r²SCAN+rVV10 relaxations and elastic bands in our DFT code, with starts and steps from PET-MAD (96 atoms): 852 s on 8 vCPUs (AMD EPYC 9755).", "a search for paths with PET-MAD, and its r²SCAN+rVV10 saddles in our DFT code, 2 runs (96 atoms): 3,201 to 7,553 s each on 16 vCPUs (AMD EPYC 9755).", "r²SCAN+rVV10 single points in our DFT code, with a search for lower electronic states and Bader charges (96 atoms): 683 s on 8 vCPUs (AMD EPYC 9755).", "the phases, bands and saddle relaxed again in r²SCAN, in our DFT code, with steps from PET-MAD (96 atoms): 604 s on 8 vCPUs (AMD EPYC 9755).", "r²SCAN single points in our DFT code, with a search for lower electronic states (96 atoms): 541 s on 8 vCPUs (AMD EPYC 9755).", "the phases, bands and saddle relaxed again in PBEsol, in our DFT code, with steps from PET-MAD (96 atoms): 429 s on 8 vCPUs (AMD EPYC 9755).", "PBEsol single points in our DFT code, with a search for lower electronic states (96 atoms): 82 s on 8 vCPUs (AMD EPYC 9755).", "the phases, bands and saddle relaxed again in LDA, in our DFT code, with steps from PET-MAD (96 atoms): 514 s on 8 vCPUs (AMD EPYC 9755).", "LDA single points in our DFT code, with a search for lower electronic states (96 atoms): 93 s on 8 vCPUs (AMD EPYC 9755).", "HSE06 single points in our DFT code, with a search for lower electronic states (96 atoms): 38 s on one H100.", "r²SCAN+rVV10 single points in our DFT code, with a search for lower electronic states and Berry phases (96 atoms): 450 s on 8 vCPUs (AMD EPYC 9755).", "r²SCAN single points in our DFT code, with a search for lower electronic states and Berry phases (96 atoms): 464 s on 8 vCPUs (AMD EPYC 9755).", "PBEsol single points in our DFT code, with a search for lower electronic states and Berry phases (96 atoms): 115 s on 8 vCPUs (AMD EPYC 9755).", "LDA single points in our DFT code, with a search for lower electronic states and Berry phases (96 atoms): 91 s on 8 vCPUs (AMD EPYC 9755)."]}